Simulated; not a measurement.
{"formula": "MgPdO3", "space_group": "R3c", "property": "infrared spectrum", "method": {"name": "r²SCAN, from the harmonic vibrations at Γ and the Born charges", "program": "our DFT code", "known_error": "In our tests of r²SCAN on 200 measured infrared and Raman lines of 41 crystals, half of the frequencies were within 1.6% and nine in ten within 7%, soft ones worst, but no intensity was compared with a measurement."}, "notes": ["By symmetry, the optical modes are 4A1 + 9E, seen in both Raman and infrared spectra; and 5A2, seen in neither.", "Only a few kinds of bond are examined in naming a mode's motion, so it may also stretch others.", "The lines are at their harmonic, transverse frequencies. Stability away from Γ wasn't calculated. Intensities are areas, averaged over directions and for a mole of the formula as it's written. A relative one has the largest as 100, and is null where symmetry forbids the line. Brackets give the direction of the field that is absorbed. Only the main shares of the kinetic energy are given."], "caution": "The crystal's structure or ground state is in some doubt; see the notes after the results.", "values": {"infrared_active_lines": 13, "strongest_line_cm-1": 599, "its_intensity_km_per_mol": 1024, "total_intensity_km_per_mol": 3148, "highest_polar_longitudinal_frequency_cm-1": 654, "lines": [{"frequency_cm-1": 234, "symmetry": "A2", "relative_intensity": null, "raman_active": false, "kinetic_energy": "Pd 64%, Mg 30%"}, {"frequency_cm-1": 262, "symmetry": "E (⊥ c)", "relative_intensity": 4, "raman_active": true, "kinetic_energy": "Pd 89%"}, {"frequency_cm-1": 288, "symmetry": "A1 (∥ c)", "relative_intensity": 2, "raman_active": true, "kinetic_energy": "Mg 64%, Pd 21%, O 16%"}, {"frequency_cm-1": 295, "symmetry": "E (⊥ c)", "relative_intensity": 6, "raman_active": true, "kinetic_energy": "Mg 45%, O 41%"}, {"frequency_cm-1": 339, "symmetry": "E (⊥ c)", "relative_intensity": 0, "raman_active": true, "kinetic_energy": "Mg 65%, O 31%"}, {"frequency_cm-1": 368, "symmetry": "E (⊥ c)", "relative_intensity": 1, "raman_active": true, "kinetic_energy": "O 89%", "motion": "stretches Mg–O"}, {"frequency_cm-1": 380, "symmetry": "A1 (∥ c)", "relative_intensity": 7, "raman_active": true, "kinetic_energy": "O 88%"}, {"frequency_cm-1": 381, "symmetry": "A2", "relative_intensity": null, "raman_active": false, "kinetic_energy": "Mg 66%, Pd 33%"}, {"frequency_cm-1": 405, "symmetry": "E (⊥ c)", "relative_intensity": 7, "raman_active": true, "kinetic_energy": "O 53%, Mg 32%", "motion": "stretches Mg–O"}, {"frequency_cm-1": 448, "symmetry": "A2", "relative_intensity": null, "raman_active": false, "kinetic_energy": "O 96%"}, {"frequency_cm-1": 508, "symmetry": "E (⊥ c)", "relative_intensity": 27, "raman_active": true, "kinetic_energy": "O 92%", "motion": "stretches Pd–O and Mg–O"}, {"frequency_cm-1": 513, "symmetry": "A1 (∥ c)", "relative_intensity": 30, "raman_active": true, "kinetic_energy": "O 79%, Mg 20%", "motion": "stretches Mg–O"}, {"frequency_cm-1": 552, "symmetry": "E (⊥ c)", "relative_intensity": 46, "raman_active": true, "kinetic_energy": "O 86%", "motion": "stretches Pd–O and Mg–O"}, {"frequency_cm-1": 562, "symmetry": "A2", "relative_intensity": null, "raman_active": false, "kinetic_energy": "O 99%", "motion": "stretches Mg–O and Pd–O"}, {"frequency_cm-1": 564, "symmetry": "A1 (∥ c)", "relative_intensity": 76, "raman_active": true, "kinetic_energy": "O 90%", "motion": "stretches Pd–O"}, {"frequency_cm-1": 599, "symmetry": "E (⊥ c)", "relative_intensity": 100, "raman_active": true, "kinetic_energy": "O 86%", "motion": "stretches Pd–O"}, {"frequency_cm-1": 606, "symmetry": "A2", "relative_intensity": null, "raman_active": false, "kinetic_energy": "O 99%", "motion": "stretches Pd–O"}, {"frequency_cm-1": 614, "symmetry": "E (⊥ c)", "relative_intensity": 0, "raman_active": true, "kinetic_energy": "O 92%", "motion": "stretches Pd–O and Mg–O"}]}, "structure": {"cell": {"a": 5.121, "c": 13.665}, "sites": [["Mg", "6a", 0, 0, 0], ["Pd", "6a", 0, 0, 0.2026], ["O", "18b", 0.0372, 0.3626, 0.2724]], "relaxed_in": "r²SCAN", "starting_structure": "a calculated one from the Open Quantum Materials Database"}, "ground_state": {"method": "r²SCAN", "program": "our DFT code", "energy_above_hull_meV_per_atom": 33, "magnetic_order": "none"}, "repeats": [{"of": "the infrared spectrum", "report": ["Where the record gives no value, any figure that this repeat has for it isn't a value either.", "The force constants were calculated again, by displacements in VASP with r²SCAN, on the first calculation's structure, with no atom relaxed again. The highest mode lies at 615 cm⁻¹. The line at 599 cm⁻¹ moves to 600. The strengths rest on Born charges from finite fields in VASP with r²SCAN. The strongest line, at 600 cm⁻¹ and of symmetry E, has 1027 km/mol for each formula unit. All the infrared modes together have 3107, or 60.08 km/mol for each Å³. The strongest has 33% of the whole spectrum's strength."]}], "notes_on_the_results": {"notes": ["The Born charges, as means over directions and each element's atoms, are 1.96 for Mg, 2.99 for Pd and −1.65 for O. A line's dipole needn't follow from the mean Born charges, since their principal values run from −3.40 to −0.51 for O.", "The remaining notes are on the crystal's structure and ground state.", "In our tests on compounds of Rh, Ir, Pd, Pt or Au with oxygen or a halogen, so narrow a gap in r²SCAN was typically 45 to 65% narrower than HSE06's, which may itself be too wide."]}, "run_times": {"this_property": ["Our DFT code, r²SCAN DFPT Γ-point phonons, permittivity and Born charges with their ground state (10 atoms, 6×6×6 k-mesh, further k-points of its own for the field's response): 33 s on 16 vCPUs (Intel Xeon)."]}}